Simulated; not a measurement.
{"material": "amorphous Al₃O₃N", "defect": "interstitial N", "method": "These results are calculated by density functional theory, in the hybrid HSE06 unless a key names another functional. The film is modelled by 6 periodic cells, with no surface, which were chosen from 12 for a low energy and a wide gap. First the learned potential PET-MAD-S 1.6 quenched them from the melt at about 60 K/ps, with springs to keep hot anions from pairing. r²SCAN then aged each by keeping whichever of over 100 local disturbances lowered it, and r²SCAN+rVV10 relaxed it to zero stress. Plain r²SCAN then relaxed its atoms once more. Each site is a random hollow of a cell. The film only relaxes about the defect, and isn't melted or annealed with it. The search can move the defect by a bond or more, and to another place at each charge. Our plane-wave PAW DFT code relaxed each charge at fixed volume and spin, first in r²SCAN (500 eV) from distorted starts and from the neighbouring charges' structures, and then in HSE06 (450 eV) from the best of those, at the k-point (¼, ¼, ¼), with Γ too for the band edges. Spin–orbit coupling and zero-point motion are left out. Charged cells have Kumagai and Oba's correction, and vertical levels that of Gake et al., both in our own code, with the film's dielectric constants from perturbation theory in r²SCAN, at Γ in one to three of its cells.", "known_error": "In our tests, mostly on vacancies, H and main-group guests in oxides and nitrides, a site's thermodynamic level in HSE06 moved by 0.05 eV in VASP at the same structures (root mean square), by 0.2 in a cell four times as large, and by 0.2 with 60% more starts, which moved a mean of six sites by 0.1. Most hardly moved, and a few by 1 eV or more. Those starts moved HSE06's vertical levels by 0.4 eV, and formation energies in both HSE06 and r²SCAN by 0.2, apart from two sites in Si₃N₄. Where we compared them, HSE06's gaps of such cells lay from about 1.5 eV under measured ones (SiO₂ and AlN) to about 1 over (Nb₂O₅), so whether a level near an edge is in a real film's gap isn't settled.", "check_against_measurements": "We found no measured level of an identified defect in an amorphous nitride. In HSE06, eleven vertical levels in amorphous oxides were 0.9 eV from measured absorption, photoemission and detrapping energies (root mean square), which misses our bar of 0.6, though an absorption also has the attraction that these leave out. The error in a change was 1.2 eV, against 2.1 for predicting none. HSE06's thermodynamic levels in two silicate glasses failed against redox potentials in melts: under 80% of pairs were in order, and changes were worse than predicting none. A melt compensates each charge and these cells don't, and the errors follow the defect's charge, by about 1 eV for each unit.", "definitions": "A level is the Fermi level at which two relaxed charges are equal in energy, whatever barrier lies between them. A vertical level keeps the atoms of its first charge, and has no attraction between electron and hole. Each method's edges are its own highest filled and lowest empty levels of the same cell with nothing added. They can be tail states, and they and the film's own traps can lie on the miscoordinated atoms that a fast quench leaves. U is the level at which a charge gains an electron less that at which it loses one. It is given only at sites where every carrier is on or beside the defect, so its mean needn't be the difference of the mean levels. A carrier counts as spread if under about half of it lies in a sphere of 15 atoms' volume. So small a cell can't hold a shallow, hydrogen-like state. A state with no unpaired electron is spin-restricted. Each method has its own state of each charge, which is the lowest that it found, except that one with a spread carrier has to be 0.7 eV lower to count, and one with a carrier trapped elsewhere 0.5 eV. Charges that weren't tried can be lower, as the film itself can trap further carriers. A bond is any contact within 0.45 Å of the covalent radii's sum that no third atom bridges at over 80°. Formation energies have the Fermi level at the method's own valence edge, and exchange atoms with N₂ molecules. They leave out what the glass itself gained, where undoing the defect shows a gain. An atom's spin or share is that in its Voronoi cell.", "charges_tried": ["+1", "0", "−1", "−2", "−3"], "site": "3 of 6", "place_angstrom": [1.93, 3.08, 3.98], "the_host_cells_atoms_by_number_of_bonds_in_r2scan": {"Al": {"4": 30, "5": 18}, "N": {"4": 16}, "O": {"2": 2, "3": 42, "4": 4}}, "structure_before_relaxing_made_from_the_r2scan_host": {"lattice_angstrom": [[10.847, -0.147, 0.051], [-0.147, 10.408, 0.004], [0.052, 0.003, 10.588]], "positions_angstrom": {"Al1": [5.86, 2.33, 2.82], "Al2": [1.14, 2.17, 2.41], "Al3": [4.69, 9.88, 2.21], "Al4": [3.04, 9.25, 5.79], "Al5": [9.18, 1.27, 5.56], "Al6": [9.52, 7.9, 7.76], "Al7": [4.68, 2.75, 0.03], "Al8": [5.92, 0.43, 5.23], "Al9": [10.06, 4.05, 5.0], "Al10": [2.42, 0.37, 0.4], "Al11": [1.99, 4.56, 0.81], "Al12": [1.47, 9.47, 2.86], "Al13": [9.42, 0.14, 8.49], "Al14": [7.47, 4.76, 3.58], "Al15": [8.58, 6.96, 5.3], "Al16": [4.9, 5.18, 2.05], "Al17": [6.89, 4.05, 8.96], "Al18": [5.64, 7.98, 4.81], "Al19": [2.44, 7.37, 8.73], "Al20": [6.34, 5.87, 6.72], "Al21": [0.89, 0.47, 5.05], "Al22": [10.2, 4.46, 2.13], "Al23": [5.68, 1.52, 8.08], "Al24": [4.37, 9.82, 9.83], "Al25": [8.96, 5.16, 7.71], "Al26": [10.89, 2.48, 7.29], "Al27": [6.15, 7.39, 1.9], "Al28": [7.28, 9.1, 10.59], "Al29": [8.81, 2.18, 2.23], "Al30": [2.03, 5.33, 3.52], "Al31": [9.88, 5.41, 10.22], "Al32": [7.65, 1.55, 0.05], "Al33": [7.11, 3.13, 5.82], "Al34": [10.86, 2.39, 10.4], "Al35": [1.05, 7.64, 5.66], "Al36": [4.49, 4.1, 4.77], "Al37": [3.51, 6.43, 6.39], "Al38": [8.67, 9.84, 3.88], "Al39": [9.2, 7.65, 2.17], "Al40": [1.35, 4.98, 6.85], "Al41": [6.47, 8.73, 7.71], "Al42": [3.14, 1.87, 6.47], "Al43": [3.14, 7.53, 0.86], "Al44": [1.42, 9.88, 8.01], "Al45": [0.61, 7.22, 1.1], "Al46": [10.03, 10.27, 1.04], "Al47": [3.24, 3.97, 8.44], "Al48": [5.34, 6.79, 9.55], "N49": [9.84, 6.17, 1.33], "N50": [2.04, 6.25, 1.81], "N51": [10.41, 4.31, 6.87], "N52": [2.11, 8.34, 7.2], "N53": [4.8, 6.65, 0.9], "N54": [2.94, 9.36, 1.62], "N55": [2.71, 5.7, 8.02], "N56": [0.28, 4.31, 0.18], "N57": [7.26, 4.31, 7.17], "N58": [1.93, 5.99, 5.39], "N59": [0.84, 1.2, 0.79], "N60": [6.37, 2.37, 9.6], "N61": [6.18, 3.52, 4.22], "N62": [-0.07, 8.85, 1.8], "N63": [8.71, -0.05, 10.26], "N64": [1.57, 9.09, 4.64], "O65": [4.05, 1.11, 0.27], "O66": [1.88, 3.29, 7.37], "O67": [5.08, 3.45, 1.61], "O68": [7.68, 0.53, 4.61], "O69": [6.18, 9.21, 5.92], "O70": [4.01, 10.74, 5.91], "O71": [8.46, 3.96, 2.39], "O72": [9.21, 0.36, 2.44], "O73": [1.53, 0.82, 3.41], "O74": [4.01, 7.81, 5.34], "O75": [1.78, 0.65, 6.67], "O76": [6.71, 6.66, 5.12], "O77": [5.5, 5.04, 9.3], "O78": [10.02, 6.49, 8.78], "O79": [7.69, 8.11, 1.38], "O80": [3.37, 2.87, 5.1], "O81": [7.11, 1.71, 1.76], "O82": [9.13, 1.43, 7.29], "O83": [5.59, 9.62, 0.63], "O84": [3.95, 8.03, 9.59], "O85": [6.5, 5.83, 2.6], "O86": [10.93, 1.62, 8.85], "O87": [5.53, 8.53, 3.12], "O88": [6.33, 1.68, 6.46], "O89": [3.89, 5.17, 3.5], "O90": [9.89, 10.2, 5.06], "O91": [8.23, 9.2, 7.74], "O92": [0.24, 4.96, 3.65], "O93": [4.14, 2.42, 7.94], "O94": [1.62, 7.53, 10.26], "O95": [5.42, 7.16, 7.59], "O96": [10.42, 2.67, 2.74], "O97": [10.18, 7.5, 6.08], "O98": [-0.25, 9.47, 8.3], "O99": [6.72, 7.94, 9.44], "O100": [3.24, 3.76, 10.23], "O101": [8.67, 2.87, 5.01], "O102": [8.14, 6.7, 7.09], "O103": [2.55, 10.19, 9.34], "O104": [8.51, 4.61, 9.43], "O105": [8.79, 5.36, 4.62], "O106": [0.13, 2.18, 5.47], "O107": [5.47, 10.18, 8.47], "O108": [4.74, 5.15, 6.16], "O109": [8.63, 8.07, 3.82], "O110": [5.2, 0.76, 3.4], "O111": [9.16, 2.33, 0.44], "O112": [2.15, 3.59, 2.28], "N113": [1.93, 3.08, 3.98]}}, "gap_in_hse06_ev": 4.9, "gap_in_r2scan_ev": 3.96, "levels": [{"charges": "+1/0", "above_valence_edge_in_hse06_ev": 2.39, "below_conduction_edge_in_hse06_ev": 2.51, "above_valence_edge_in_r2scan_ev": 1.61}, {"charges": "0/−1", "above_valence_edge_in_hse06_ev": 2.26, "below_conduction_edge_in_hse06_ev": 2.64, "above_valence_edge_in_r2scan_ev": 1.57}, {"charges": "−1/−2", "above_valence_edge_in_hse06_ev": 3.56, "below_conduction_edge_in_hse06_ev": 1.34, "above_valence_edge_in_r2scan_ev": 2.6}, {"charges": "−2/−3", "above_valence_edge_in_hse06_ev": 2.73, "below_conduction_edge_in_hse06_ev": 2.17, "above_valence_edge_in_r2scan_ev": 2.12}, {"charges": "+1/−1", "above_valence_edge_in_hse06_ev": 2.33, "below_conduction_edge_in_hse06_ev": 2.57, "above_valence_edge_in_r2scan_ev": 1.59}, {"charges": "−1/−3", "above_valence_edge_in_hse06_ev": 3.14, "below_conduction_edge_in_hse06_ev": 1.76, "above_valence_edge_in_r2scan_ev": 2.36}], "vertical_levels": [{"from_charge": "+1", "to_charge": "0", "above_valence_edge_in_hse06_ev": 4.6, "below_conduction_edge_in_hse06_ev": 0.29}, {"from_charge": "0", "to_charge": "+1", "above_valence_edge_in_hse06_ev": 0.49, "below_conduction_edge_in_hse06_ev": 4.4}, {"from_charge": "0", "to_charge": "−1", "above_valence_edge_in_hse06_ev": 4.46, "below_conduction_edge_in_hse06_ev": 0.44}, {"from_charge": "−2", "to_charge": "−1", "above_valence_edge_in_hse06_ev": 0.75, "below_conduction_edge_in_hse06_ev": 4.15}, {"from_charge": "−2", "to_charge": "−3", "above_valence_edge_in_hse06_ev": 4.36, "below_conduction_edge_in_hse06_ev": 0.54}, {"from_charge": "−3", "to_charge": "−2", "above_valence_edge_in_hse06_ev": 1.58, "below_conduction_edge_in_hse06_ev": 3.32}], "u_by_charge_in_hse06_ev": {"0": -0.13, "−1": 1.3, "−2": -0.83}, "states_in_hse06": [{"charge": "+1", "unpaired_electrons": 0, "carriers": "on or beside the defect", "lowest_of_the_charges_tried_at_fermi_levels": "below 2.33 eV", "formation_energy_in_hse06_ev": 0.48, "formation_energy_in_r2scan_ev": 1.09, "correction_included_in_hse06_ev": 0.23, "bonds_of_the_added_N": "N at 1.25, Al at 1.91, Al at 1.97 Å", "N_atoms_that_moved_over_1.2_angstrom_and_may_have_moved_the_defect": 2, "new_bonds_between_anions": ["N58–N113 at 1.25 Å"], "unpaired_electrons_tried_in_either_method": [0, 2], "starts": {"HSE06": 1, "r²SCAN": 33}, "largest_force_ev_per_angstrom": 0.02, "relaxed_positions_of_atoms_that_moved_over_0.15_angstrom": {"Al2": [1.02, 2.19, 2.3], "Al5": [9.23, 1.42, 5.49], "Al7": [4.74, 2.64, 0.15], "Al9": [10.69, 3.94, 5.4], "Al11": [2.02, 4.53, 0.46], "Al14": [7.31, 4.86, 3.65], "Al22": [9.83, 4.68, 2.75], "Al26": [10.9, 2.26, 7.4], "Al29": [8.82, 2.26, 2.09], "Al30": [2.04, 5.05, 3.07], "Al34": [10.89, 2.34, 10.26], "Al35": [1.05, 7.82, 5.68], "Al37": [3.58, 6.58, 6.64], "Al40": [1.22, 4.62, 8.04], "Al42": [3.03, 2.03, 6.65], "Al47": [3.92, 4.28, 8.54], "N49": [9.91, 6.02, 1.38], "N50": [2.06, 6.15, 1.57], "N51": [10.36, 4.11, 7.28], "N55": [2.8, 5.74, 8.31], "N56": [0.53, 4.29, -0.62], "N58": [1.42, 5.05, 6.04], "O66": [1.81, 2.96, 7.69], "O68": [7.73, 0.71, 4.55], "O71": [8.2, 3.9, 2.47], "O77": [5.47, 5.07, 9.13], "O80": [3.23, 2.91, 5.19], "O82": [9.23, 1.33, 7.22], "O85": [6.34, 5.85, 2.62], "O86": [10.89, 1.26, 8.88], "O88": [6.49, 1.66, 6.49], "O90": [9.95, 10.35, 4.97], "O92": [0.42, 4.93, 3.79], "O93": [4.3, 2.62, 7.85], "O94": [1.55, 7.72, 10.27], "O96": [10.38, 2.89, 2.58], "O100": [3.48, 3.75, 10.22], "O101": [8.86, 3.13, 5.13], "O104": [8.39, 4.7, 9.54], "O105": [8.87, 5.66, 4.08], "O106": [0.25, 2.28, 5.49], "O109": [8.56, 8.22, 3.81], "O111": [9.17, 2.42, 0.3], "O112": [2.07, 3.57, 1.99], "N113": [1.93, 6.13, 5.68]}}, {"charge": "0", "unpaired_electrons": 1, "carriers": "on or beside the defect", "formation_energy_in_hse06_ev": 2.87, "formation_energy_in_r2scan_ev": 2.7, "bonds_of_the_added_N": "N at 1.41, Al at 1.94, Al at 2.05 Å", "N_atoms_that_moved_over_1.2_angstrom_and_may_have_moved_the_defect": 1, "new_bonds_between_anions": ["N50–N113 at 1.41 Å"], "atoms_with_most_spin": [{"atom": "N113", "spin": 0.62}, {"atom": "N50", "spin": 0.23, "from_the_added_atom_angstrom": 1.4, "bonds": "N at 1.41, Al at 1.90, Al at 1.96, Al at 2.19 Å"}], "other_minima": [{"uncorrected_energy_over_this_in_hse06_ev": 0.15, "unpaired_electrons": 1}], "unpaired_electrons_tried_in_either_method": [1, 3], "starts": {"HSE06": 2, "r²SCAN": 35}, "largest_force_ev_per_angstrom": 0.029, "relaxed_positions_of_atoms_that_moved_over_0.15_angstrom": {"Al2": [1.07, 1.97, 2.18], "Al4": [3.0, 9.41, 5.89], "Al5": [8.74, 1.13, 5.89], "Al7": [4.05, 2.63, 0.55], "Al9": [10.44, 3.61, 5.27], "Al10": [2.47, 0.5, 0.57], "Al11": [2.09, 4.84, -0.45], "Al13": [9.36, -0.03, 8.57], "Al14": [7.29, 4.92, 3.55], "Al16": [4.47, 5.18, 2.02], "Al19": [2.37, 7.58, 8.86], "Al22": [10.01, 4.66, 2.66], "Al23": [5.87, 1.49, 8.03], "Al26": [11.16, 2.47, 7.43], "Al27": [6.01, 7.36, 1.85], "Al28": [7.29, 8.91, 10.63], "Al29": [8.93, 2.27, 2.06], "Al30": [2.02, 5.63, 3.97], "Al31": [9.95, 5.26, 10.19], "Al34": [10.97, 2.25, 10.27], "Al35": [1.04, 7.79, 5.89], "Al37": [3.56, 6.67, 6.62], "Al38": [8.78, 10.0, 3.87], "Al39": [9.07, 7.37, 2.42], "Al40": [1.4, 5.03, 7.18], "Al43": [3.14, 7.71, 0.88], "Al44": [1.34, 10.23, 8.21], "Al45": [0.54, 7.22, 1.24], "Al46": [9.94, 10.1, 1.08], "Al47": [3.9, 4.14, 8.19], "N49": [9.94, 5.97, 1.35], "N50": [1.97, 6.38, 2.16], "N51": [10.5, 4.25, 7.02], "N52": [2.12, 8.49, 7.33], "N53": [4.67, 6.64, 0.81], "N55": [2.7, 5.79, 8.43], "N56": [0.43, 4.18, -0.62], "N58": [1.93, 6.14, 5.75], "N59": [0.66, 0.92, 0.68], "N60": [6.61, 2.28, 9.44], "N62": [-0.21, 8.72, 2.01], "N63": [8.68, -0.19, 10.34], "O65": [4.34, 0.92, 0.32], "O66": [2.17, 3.4, 7.33], "O67": [5.01, 3.47, 1.74], "O71": [8.39, 3.88, 2.61], "O72": [9.33, 0.52, 2.46], "O73": [1.26, 0.79, 3.42], "O75": [1.97, 0.63, 6.64], "O76": [6.62, 6.5, 5.11], "O77": [5.49, 5.07, 8.96], "O79": [7.67, 7.83, 1.39], "O80": [3.4, 2.81, 4.94], "O82": [9.34, 1.39, 7.52], "O83": [5.62, 9.39, 0.69], "O85": [6.17, 5.78, 2.58], "O86": [11.44, 1.36, 8.77], "O88": [6.75, 1.53, 6.46], "O89": [3.74, 5.2, 3.7], "O90": [9.81, 10.39, 5.24], "O92": [0.35, 4.84, 3.99], "O93": [4.48, 2.49, 7.62], "O94": [1.62, 7.51, 10.45], "O95": [5.28, 7.2, 7.52], "O96": [10.61, 2.94, 2.41], "O100": [3.46, 3.66, 9.89], "O101": [8.83, 2.83, 5.19], "O103": [2.59, 10.3, 9.46], "O105": [8.83, 5.91, 3.86], "O106": [0.47, 2.27, 5.59], "O108": [4.56, 5.06, 6.42], "O109": [8.46, 8.3, 3.91], "O111": [9.23, 2.33, 0.27], "O112": [2.63, 2.19, 1.48], "N113": [2.53, 5.37, 1.36]}}, {"charge": "−1", "unpaired_electrons": 0, "carriers": "on or beside the defect", "lowest_of_the_charges_tried_at_fermi_levels": "above 2.33 eV and below 3.14 eV", "formation_energy_in_hse06_ev": 5.13, "formation_energy_in_r2scan_ev": 4.26, "correction_included_in_hse06_ev": 0.04, "bonds_of_the_added_N": "N at 1.59, Al at 1.89, Al at 1.96 Å", "N_atoms_that_moved_over_1.2_angstrom_and_may_have_moved_the_defect": 1, "new_bonds_between_anions": ["N50–N113 at 1.59 Å"], "other_minima": [{"uncorrected_energy_over_this_in_hse06_ev": 0.07, "unpaired_electrons": 0}], "unpaired_electrons_tried_in_either_method": [0, 2], "starts": {"HSE06": 3, "r²SCAN": 42}, "largest_force_ev_per_angstrom": 0.015, "relaxed_positions_of_atoms_that_moved_over_0.15_angstrom": {"Al2": [1.37, 1.91, 1.99], "Al7": [4.22, 2.55, 0.16], "Al8": [6.07, 0.35, 5.15], "Al9": [10.1, 4.04, 5.16], "Al11": [1.98, 5.07, -0.44], "Al13": [9.2, -0.01, 8.46], "Al14": [7.65, 4.71, 3.62], "Al16": [3.99, 4.98, 1.84], "Al19": [2.31, 7.91, 8.92], "Al20": [6.2, 5.79, 6.88], "Al22": [10.59, 4.51, 2.3], "Al24": [4.65, 9.79, 9.8], "Al26": [11.29, 2.65, 7.27], "Al27": [6.16, 7.17, 1.91], "Al29": [9.08, 2.26, 2.03], "Al30": [2.03, 5.69, 3.93], "Al34": [10.96, 2.31, 10.16], "Al35": [0.97, 7.84, 5.8], "Al37": [3.42, 6.74, 6.68], "Al38": [8.83, 9.84, 3.82], "Al39": [8.83, 7.19, 2.26], "Al40": [1.28, 5.22, 7.17], "Al42": [3.41, 1.79, 6.24], "Al43": [3.16, 7.61, 1.03], "Al44": [1.17, 10.29, 8.05], "Al45": [0.55, 7.29, 1.27], "Al47": [3.67, 4.18, 8.09], "Al48": [5.18, 6.79, 9.56], "N49": [9.98, 6.0, 1.33], "N50": [2.02, 6.6, 2.26], "N52": [2.11, 8.5, 7.2], "N53": [4.74, 6.51, 0.95], "N55": [2.64, 5.94, 8.37], "N56": [0.38, 4.25, -0.7], "N58": [1.85, 6.2, 5.69], "N59": [0.71, 0.97, 0.52], "O65": [3.97, 0.91, -0.56], "O66": [2.07, 3.59, 7.24], "O69": [6.25, 9.11, 5.84], "O70": [4.14, 10.67, 5.74], "O71": [8.86, 3.88, 2.67], "O72": [9.33, 0.49, 2.42], "O75": [1.95, 0.73, 6.54], "O76": [6.56, 6.49, 5.18], "O77": [5.47, 5.15, 8.93], "O80": [3.51, 2.8, 4.88], "O81": [7.26, 1.97, 1.73], "O82": [8.99, 1.33, 7.42], "O83": [5.65, 9.77, 0.68], "O84": [3.94, 8.14, 9.75], "O85": [7.31, 6.06, 2.57], "O86": [11.36, 1.46, 8.58], "O87": [5.49, 8.37, 3.08], "O89": [3.79, 5.21, 3.62], "O91": [8.1, 9.07, 7.77], "O92": [0.45, 4.81, 3.87], "O93": [4.28, 2.47, 7.64], "O94": [1.7, 7.22, 10.46], "O95": [5.22, 7.24, 7.54], "O96": [10.88, 2.81, 2.14], "O98": [-0.39, 9.47, 8.18], "O99": [6.53, 7.97, 9.46], "O100": [3.38, 3.82, 9.87], "O103": [2.04, 9.71, 9.46], "O104": [8.36, 4.73, 9.47], "O107": [5.54, 10.15, 8.34], "O108": [4.49, 5.06, 6.42], "O110": [5.4, 0.75, 3.33], "O111": [9.22, 2.39, 0.21], "O112": [2.96, 1.93, 1.32], "N113": [2.14, 5.21, 1.51]}}, {"charge": "−2", "unpaired_electrons": 1, "carriers": "on or beside the defect", "formation_energy_in_hse06_ev": 8.69, "formation_energy_in_r2scan_ev": 6.87, "correction_included_in_hse06_ev": 0.34, "bonds_of_the_added_N": "Al at 1.88, Al at 1.91, Al at 1.94 Å", "N_atoms_that_moved_over_1.2_angstrom_and_may_have_moved_the_defect": 2, "atoms_with_most_spin": [{"atom": "N113", "spin": 0.59}, {"atom": "N50", "spin": 0.3, "from_the_added_atom_angstrom": 2.5, "bonds": "Al at 1.87, Al at 1.88, Al at 1.94, Al at 2.16 Å"}], "unpaired_electrons_tried_in_either_method": [1], "starts": {"HSE06": 1, "r²SCAN": 41}, "largest_force_ev_per_angstrom": 0.037, "relaxed_positions_of_atoms_that_moved_over_0.15_angstrom": {"Al1": [6.22, 2.59, 2.71], "Al2": [1.04, 1.88, 2.11], "Al3": [4.81, 10.0, 2.24], "Al7": [3.99, 2.7, 0.47], "Al8": [6.09, 0.4, 5.09], "Al10": [2.46, 0.52, 0.5], "Al11": [2.01, 4.93, -0.49], "Al12": [1.48, 9.29, 2.94], "Al13": [9.28, 0.01, 8.42], "Al16": [3.98, 5.11, 1.94], "Al19": [2.37, 7.77, 8.97], "Al20": [6.22, 5.82, 6.86], "Al22": [11.2, 4.57, 2.03], "Al26": [11.23, 2.58, 7.22], "Al29": [8.88, 2.27, 1.97], "Al30": [2.02, 5.94, 3.97], "Al32": [7.66, 1.54, -0.14], "Al34": [10.91, 2.28, 10.17], "Al35": [1.0, 7.9, 5.93], "Al37": [3.48, 6.72, 6.71], "Al38": [8.91, 9.82, 3.78], "Al39": [8.87, 7.23, 2.28], "Al40": [1.27, 5.2, 7.16], "Al42": [3.38, 1.79, 6.23], "Al43": [3.12, 7.74, 1.16], "Al44": [1.29, 10.31, 8.13], "Al45": [0.52, 7.38, 1.36], "Al46": [9.88, 10.15, 1.0], "Al47": [3.68, 4.11, 8.07], "Al48": [5.22, 6.8, 9.65], "N49": [10.03, 5.96, 1.4], "N50": [1.93, 7.21, 2.58], "N52": [2.17, 8.56, 7.33], "N53": [4.71, 6.6, 1.05], "N54": [3.02, 9.58, 1.71], "N55": [2.57, 5.91, 8.45], "N56": [0.35, 4.23, -0.48], "N58": [1.87, 6.26, 5.78], "N59": [0.62, 0.96, 0.56], "N60": [6.57, 2.31, 9.34], "N61": [6.11, 3.71, 4.35], "N62": [-0.36, 8.85, 1.96], "N64": [1.57, 9.19, 4.77], "O65": [4.17, 1.08, -0.08], "O66": [2.04, 3.59, 7.3], "O67": [4.95, 3.58, 1.69], "O68": [7.84, 0.45, 4.58], "O70": [4.14, 10.71, 5.73], "O71": [7.9, 3.55, 2.6], "O72": [9.31, 0.56, 2.42], "O73": [1.32, 0.72, 3.32], "O75": [1.91, 0.79, 6.59], "O76": [6.58, 6.51, 5.17], "O77": [5.47, 5.15, 9.01], "O80": [3.34, 2.85, 4.93], "O81": [7.1, 1.61, 1.5], "O84": [3.96, 8.11, 9.73], "O85": [7.29, 6.16, 2.58], "O86": [11.39, 1.48, 8.63], "O88": [6.46, 1.6, 6.37], "O89": [3.72, 5.32, 3.69], "O92": [0.57, 4.88, 3.8], "O93": [4.29, 2.42, 7.62], "O94": [1.67, 7.51, 10.57], "O95": [5.23, 7.23, 7.52], "O96": [10.6, 2.92, 2.32], "O100": [3.38, 3.75, 9.83], "O103": [2.44, 10.07, 9.47], "O104": [8.38, 4.77, 9.46], "O108": [4.44, 5.06, 6.48], "O110": [5.47, 0.89, 3.36], "O111": [9.18, 2.39, 0.19], "O112": [2.62, 2.19, 1.45], "N113": [2.18, 5.06, 1.4]}}, {"charge": "−3", "unpaired_electrons": 0, "lowest_of_the_charges_tried_at_fermi_levels": "above 3.14 eV", "formation_energy_in_hse06_ev": 11.42, "formation_energy_in_r2scan_ev": 8.98, "correction_included_in_hse06_ev": 1.0, "bonds_of_the_added_N": "Al at 1.81, Al at 1.82, Al at 1.88 Å", "N_atoms_that_moved_over_1.2_angstrom_and_may_have_moved_the_defect": 2, "unpaired_electrons_tried_in_either_method": [0], "starts": {"HSE06": 2, "r²SCAN": 23}, "largest_force_ev_per_angstrom": 0.018, "relaxed_positions_of_atoms_that_moved_over_0.15_angstrom": {"Al1": [6.22, 2.62, 2.73], "Al2": [1.0, 1.86, 2.13], "Al3": [4.89, 10.03, 2.22], "Al4": [3.15, 9.35, 5.97], "Al7": [3.96, 2.71, 0.54], "Al8": [6.16, 0.37, 5.07], "Al9": [10.2, 4.0, 5.06], "Al10": [2.49, 0.54, 0.55], "Al11": [2.03, 4.83, -0.44], "Al12": [1.8, 9.32, 3.13], "Al13": [9.3, 0.01, 8.42], "Al14": [7.45, 4.86, 3.72], "Al16": [3.91, 5.12, 1.94], "Al19": [2.35, 7.74, 9.05], "Al20": [6.24, 5.82, 6.86], "Al21": [0.98, 0.6, 5.05], "Al22": [11.3, 4.63, 2.05], "Al23": [5.81, 1.5, 7.97], "Al26": [11.29, 2.58, 7.21], "Al29": [8.9, 2.34, 1.98], "Al30": [2.0, 6.05, 3.99], "Al32": [7.67, 1.55, -0.12], "Al34": [10.91, 2.29, 10.17], "Al35": [1.05, 7.96, 6.01], "Al36": [4.4, 4.2, 4.85], "Al37": [3.5, 6.72, 6.76], "Al38": [9.06, 9.74, 3.65], "Al39": [8.82, 7.24, 2.26], "Al40": [1.27, 5.22, 7.22], "Al42": [3.42, 1.82, 6.25], "Al43": [3.05, 7.74, 1.25], "Al44": [1.31, 10.35, 8.18], "Al45": [0.45, 7.52, 1.47], "Al46": [9.84, 10.19, 0.99], "Al47": [3.72, 4.12, 8.09], "Al48": [5.19, 6.81, 9.67], "N49": [10.07, 5.97, 1.41], "N50": [1.83, 7.46, 2.74], "N52": [2.19, 8.59, 7.43], "N53": [4.66, 6.62, 1.07], "N54": [3.11, 9.61, 1.75], "N55": [2.59, 5.92, 8.52], "N56": [0.34, 4.22, -0.6], "N58": [1.88, 6.3, 5.84], "N59": [0.62, 0.95, 0.56], "N60": [6.64, 2.31, 9.31], "N61": [6.11, 3.72, 4.38], "N62": [-0.69, 8.85, 1.97], "N64": [1.66, 9.29, 4.93], "O65": [4.24, 1.1, 0.02], "O66": [2.08, 3.61, 7.31], "O67": [4.94, 3.6, 1.73], "O68": [7.88, 0.33, 4.51], "O70": [4.19, 10.74, 5.78], "O71": [7.9, 3.59, 2.61], "O72": [9.37, 0.68, 2.43], "O73": [1.37, 0.69, 3.33], "O75": [1.94, 0.88, 6.66], "O76": [6.57, 6.48, 5.17], "O77": [5.47, 5.14, 9.05], "O79": [7.58, 8.07, 1.27], "O80": [3.36, 2.86, 4.92], "O81": [7.11, 1.64, 1.51], "O84": [3.96, 8.14, 9.73], "O85": [7.25, 6.16, 2.6], "O86": [11.35, 1.48, 8.63], "O88": [6.55, 1.58, 6.35], "O89": [3.7, 5.38, 3.71], "O92": [0.59, 4.93, 3.83], "O93": [4.36, 2.46, 7.6], "O94": [1.62, 7.7, 10.66], "O95": [5.24, 7.21, 7.54], "O96": [10.64, 2.98, 2.31], "O100": [3.39, 3.66, 9.8], "O103": [2.5, 10.19, 9.49], "O104": [8.4, 4.81, 9.47], "O106": [0.25, 2.32, 5.4], "O108": [4.45, 5.07, 6.5], "O109": [8.55, 8.02, 3.95], "O110": [5.5, 0.91, 3.38], "O111": [9.18, 2.4, 0.2], "O112": [2.61, 2.15, 1.5], "N113": [2.2, 5.06, 1.36]}}]}